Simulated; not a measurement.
{"formula": "TaIrSi", "space_group": "Pnma", "property": "Seebeck coefficient against doping and temperature", "of": {"carriers": "holes"}, "method": {"name": "Boltzmann equation at a constant relaxation time, on r²SCAN's bands with spin–orbit coupling", "program": "The DFT code and BoltzTraP2 26.3.1", "known_error": "In our tests on six undoped semimetals at 300 K, it had the wrong sign in four, and missed the measured coefficients by 9 to 177 μV/K. In later tests with the DFT code on ScAs and WSi₂, whose bands overlap by over 1 eV, it had the right signs, and missed their small coefficients by up to 7 μV/K. Our only test on a doped crystal whose bands overlap by over 0.1 eV in r²SCAN was Cu₃SbSe₄, which is really a semiconductor, and there it missed measured coefficients by up to 340 μV/K."}, "notes": ["BoltzTraP2 interpolated the bands from 764 k-points that symmetry leaves distinct, and misses further points near the edges by about 2 meV.", "Each mass is that of one parabolic band with as many holes and the same conductivity or Seebeck coefficient. Those are of the holes alone, and count the undoped crystal's own among them.", "The values without an axis are for grains of all orientations side by side.", "While one sign of carrier conducts, the coefficient depends on how the relaxation time changes with energy, and not on its length. The second set of values has scattering in proportion to the density of states, which in doped crystals missed measurements by more, nearly always falling short, and sometimes had the wrong sign. Among undoped semimetals it had the measured sign in CoSi, NbP, NbAs, TaAs and ScAs, but on r²SCAN's bands not in Fe₂VAl.", "Doping only moves the Fermi level in the static crystal's bands, which is crude at 10²¹ per cm³. Phonon drag and polarons are left out, and whether the crystal can be so doped or so heated isn't calculated."], "caution": "Some of these results are doubtful; see the notes after them.", "structure": {"cell": {"a": 6.401, "b": 3.78, "c": 7.275}, "sites": [["Ta", "4c", 0.024, 0.25, 0.1714], ["Ir", "4c", 0.145, 0.25, 0.5654], ["Si", "4c", 0.2686, 0.25, 0.8758]], "relaxed_in": "r²SCAN", "starting_structure": "a measured one from the Crystallography Open Database"}, "values": {"net_doping_per_cm3": [1e+18, 1e+19, 1e+20, 1e+21], "seebeck_coefficient_microvolt_per_K": {"300 K": [0, 0, 0, 1], "600 K": [-2, -2, -2, 1], "900 K": [-5, -5, -4, 1]}, "seebeck_coefficient_with_scattering_by_density_of_states_microvolt_per_K": {"300 K": [-3, -3, -4, -12], "600 K": [-8, -8, -9, -14], "900 K": [-9, -9, -10, -16]}, "seebeck_coefficient_by_axis_microvolt_per_K": {"a": {"300 K": [1, 1, 0, -4], "600 K": [-1, -1, -1, -6], "900 K": [-4, -4, -4, -7]}, "b": {"300 K": [-4, -4, -3, 3], "600 K": [-8, -8, -7, 3], "900 K": [-10, -10, -9, 2]}, "c": {"300 K": [6, 5, 5, 2], "600 K": [7, 7, 7, 7], "900 K": [5, 5, 6, 11]}}, "conductivity_over_relaxation_time_1e18_per_ohm_m_s": {"300 K": [59, 59, 59, 59], "600 K": [60, 60, 60, 60], "900 K": [61, 61, 61, 61]}, "conductivity_over_relaxation_time_by_axis_1e18_per_ohm_m_s": {"a": {"300 K": [61, 61, 61, 59], "600 K": [59, 59, 59, 58], "900 K": [59, 59, 59, 58]}, "b": {"300 K": [78, 78, 77, 77], "600 K": [80, 80, 80, 80], "900 K": [85, 85, 84, 83]}, "c": {"300 K": [39, 39, 40, 41], "600 K": [39, 39, 39, 41], "900 K": [40, 40, 40, 41]}}, "undoped_seebeck_coefficient_microvolt_per_K": {"300 K": 0, "600 K": -2, "900 K": -5}, "undoped_seebeck_coefficient_with_scattering_by_density_of_states_microvolt_per_K": {"300 K": -3, "600 K": -8, "900 K": -9}, "undoped_seebeck_coefficient_by_axis_microvolt_per_K": {"a": {"300 K": 1, "600 K": -1, "900 K": -4}, "b": {"300 K": -4, "600 K": -8, "900 K": -10}, "c": {"300 K": 6, "600 K": 7, "900 K": 5}}, "undoped_conductivity_over_relaxation_time_1e18_per_ohm_m_s": {"300 K": 59, "600 K": 60, "900 K": 61}, "undoped_conductivity_over_relaxation_time_by_axis_1e18_per_ohm_m_s": {"a": {"300 K": 61, "600 K": 59, "900 K": 59}, "b": {"300 K": 78, "600 K": 80, "900 K": 85}, "c": {"300 K": 39, "600 K": 39, "900 K": 40}}, "undoped_carriers_of_each_sign_per_cm3": {"300 K": 6.8e+20, "600 K": 7.8e+20, "900 K": 9.7e+20}, "fermi_level_below_the_valence_band_top_eV": {"300 K": [0.21, 0.21, 0.21, 0.28], "600 K": [0.2, 0.2, 0.21, 0.28], "900 K": [0.2, 0.2, 0.21, 0.27]}, "conductivity_mass_in_electron_masses": {"300 K": [0.79, 0.79, 0.81, 0.97], "600 K": [0.91, 0.91, 0.92, 1.1], "900 K": [1.1, 1.1, 1.1, 1.2]}, "seebeck_mass_in_electron_masses": {"300 K": [1.4, 1.4, 1.4, 1.3], "600 K": [1.4, 1.4, 1.4, 1.3], "900 K": [1.4, 1.4, 1.4, 1.3]}, "highest_power_factor_over_relaxation_time_1e10_W_per_m_K2_s": {"300 K": 0.0018, "600 K": 0.0054, "900 K": 0.0092}, "doping_at_that_power_factor_per_cm3": {"300 K": 1e+21, "600 K": 1e+21, "900 K": 1e+21}, "seebeck_coefficient_at_that_power_factor_microvolt_per_K": {"300 K": 1, "600 K": 1, "900 K": 1}, "overlap_of_these_bands_eV": 0.42}, "ground_state": {"method": "r²SCAN", "program": "dft", "energy_above_hull_meV_per_atom": 0, "magnetic_order": "none"}, "notes_on_the_results": {"notes": ["The undoped crystal's own electrons and holes change the coefficient by 10 μV/K or more up to 10²¹ per cm³ at 300 K, up to 10²¹ at 600 K and up to 10²¹ at 900 K, and the second set's often at heavier doping and lower temperature too. Those values, of which some even have their sign reversed, hang on the overlap, and on giving electrons and holes the same relaxation time. HSE06 gives these bands no gap.", "The bands have an overlap of 0.42 eV, against an overlap of 0.54 eV without spin–orbit coupling. A narrow gap or an overlap can change much with the method, and these results with it.", "Within 0.3 eV of their top, the valence bands have maxima at a point near k = (0, 0.08, 0) (2 valleys) and at a point near k = (0, 0.01, 0.33) (2 valleys, 0.26 eV lower). Here k is in the reciprocal axes of the conventional cell. Valleys with a barrier of under 15 meV between them count as one.", "If the real crystal has a gap, even HSE06 may leave it too narrow or closed, since the structure was relaxed without one, which can move the bonds that set it.", "The undoped values hang on the overlap, and the coefficient above all on the assumption that electrons and holes have the same relaxation time.", "The highest power factor is sought among the dopings of 10¹⁷ to 10²¹ per cm³ that give the coefficient the carriers' own sign, and leave the Fermi level within 0.5 eV of the overlap. At 300, 600 and 900 K it is still rising at one of those limits. At 300, 600 and 900 K its coefficient is under 100 μV/K in size, so the carriers' own conduction of heat would leave a poor thermoelectric."]}, "run_times": {"this_property": ["r²SCAN+SOC single point with band energies, 4 runs (12 atoms, 320 k-points): from 31 s (bands at 52 k-points) to 68 s (bands at 231 k-points) on 16 vCPUs (AMD EPYC), summing to 3.7 min.", "BoltzTraP2, band interpolation and Boltzmann transport (12 atoms, 11 bands, 764 irreducible k-points): 21 s on 4 vCPUs (Intel Xeon).", "BoltzTraP2, band interpolation and search for valleys (12 atoms, 11 bands, 764 irreducible k-points): 18 s on 4 vCPUs (Intel Xeon).", "Together these used 62 vCPU-minutes."]}}